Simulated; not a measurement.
{"material": "TaC on Ge(110)", "family": "metallic compounds on silicon and germanium", "design": {"semiconductor": "Ge", "face": "(110)", "contact": "TaC"}, "name": "TaC on Ge(110)", "semiconductor": "Ge", "semiconductor_face": "(110)", "contact": "TaC", "contact_structure": "rock salt", "contact_space_group": "Fm-3m", "spin": "none, so any magnetic order is left out", "terminating_element": null, "segregated_element": null, "method": "Periodic cells of alternating semiconductor and contact, each with two interfaces and its own orientation of the contact, which takes the strain. The learned potential PET-MAD chose each cell's endings and arrangement. Our DFT code then relaxed all but the semiconductor's middle in r²SCAN (PAW, 480 eV). A barrier joins r²SCAN's Fermi level to the bulk's HSE06 band edges through the electrostatic potential in that middle, with spin–orbit coupling in the valence edge. It and the interface energy are means of the cell's two interfaces. The interface energy is against the bulk semiconductor and the strained contact, whose strain energy is the learned potential's, at the chemical potentials given, which are in the middle of any range that is left free, and against the pure element for any added atoms. That with no reservoir has each cell at the potentials that favour it least, of those that the two crystals allow. A relaxation has settled once its forces are under 0.12 eV/Å and the next step promises under 0.03 eV, or once they are under 0.35 eV/Å and two steps have gained under 0.03 eV.", "check_against_measurements": {"summary": "This method failed its comparison with measurements on such contacts. Against published barriers of 12 compound contacts on Si and Ge, half of them sputtered nitrides and most with one reading, it was 0.30 eV off (root mean square). The difference between two contacts was 0.36 eV off, which is worse than the 0.26 eV of predicting none, and had the right sign in only 7 of 18 pairs that differ by 0.2 eV or more. Three of the nitrides, including the worst miss, had an amorphous layer at the interface, which the calculation lacks, but it fails without them too. SiGe and interface energies are unchecked. So these values are this method's, and aren't known to be a real contact's.", "properties": {}}, "known_limit": "In the comparison with measurements, six of the seven contacts on Ge whose electron barriers were calculated under 0.35 eV measure 0.49 to 0.60 eV. So a low calculated electron barrier on Ge, or a high one for holes, is probably not a real contact's.", "notes": ["every interface is clean and at 0 K; the search lets the outer 3 to 4 Å of each crystal mix, which for a reactive metal can take up most or all of the contact, as that may be only 11 Å thick", "the search is short and can miss the lowest arrangement, and the barriers have no image lowering or band bending", "the k-mesh is shifted to leave out the zone's centre, so states at a band's very edge aren't sampled; a negative barrier means that the Fermi level lies in the band, and its size is rough", "VASP supplied the band edges' small steps from the k-mesh to the true extrema, and the spin–orbit shift"], "caution": "Some of these results are doubtful; see the notes after them.", "electron_barrier_eV": 0.53, "hole_barrier_eV": 0.13, "hse06_band_gap_eV": 0.65, "interface_energy_J_per_m2": 1.49, "interface_energy_with_no_reservoir_J_per_m2": 2.14, "values_are": "means over the cells", "cells_without_a_result": 0, "barrier_standard_error_eV": 0.07, "barrier_standard_error_is": "from the 0.14 eV by which such a contact's cells usually scatter", "chemical_potentials_against_the_elements_eV": {"Ge": 0.0, "Ta": -0.74, "C": -0.74}, "cells": [{"contact_face": "(111)", "contact_strains_percent": [3.9, 1.8], "area_angstrom2": 91.1, "formula": "C50Ge95Ta60", "electron_barrier_eV": 0.48, "hole_barrier_eV": 0.17, "interface_energy_J_per_m2": 1.56, "rough_electron_barriers_at_the_semiconductors_upper_and_lower_faces_from_the_field_in_its_middle_eV": [0.28, 0.68], "depth_of_the_deepest_atom_whose_bonding_differs_from_the_bulks_angstrom": 4.7, "k_mesh": [6, 2, 1], "largest_force_eV_per_angstrom": 0.103, "relaxation_settled": true, "thickest_mixed_layer_angstrom": 0.0, "contact_atoms": 110, "contact_atoms_over_3.6_angstrom_from_the_semiconductors": 84, "structure_from_the_learned_potential": {"lattice_angstrom": [[0.0, 5.676, 0.0], [-16.053, 0.0, 0.0], [3.429, 2.473, 37.52]], "species": ["Ta", "Ta", "Ta", "Ta", "Ta", "Ta", "Ta", "Ta", "Ta", "Ta", "C", "C", "C", "C", "C", "C", "C", "C", "C", "C", "Ta", "Ta", "Ta", "Ta", "Ta", "Ta", "Ta", "Ta", "Ta", "Ta", "Ge", "Ge", "Ge", "Ge", "Ge", "Ge", "Ge", "Ge", "Ge", "Ge", "Ge", "Ge", "Ge", "Ge", "Ge", "Ge", "Ge", "Ge", "Ge", "Ge", "Ge", "Ge", "Ge", "Ge", "Ge", "Ge", "Ge", "Ge", "Ge", "Ge", "Ge", "Ge", "Ge", "Ge", "Ge", "Ge", "Ge", "Ge", "Ge", "Ge", "Ge", "Ge", "Ge", "Ge", "Ge", "Ge", "Ge", "Ge", "Ge", "Ge", "Ge", "Ge", "Ge", "Ge", "Ge", "Ge", "Ge", "Ge", "Ge", "Ge", "Ge", "Ge", "Ge", "Ge", "Ge", "Ge", "Ge", "Ge", "Ge", "Ge", "Ge", "Ge", "Ge", "Ge", "Ge", "Ge", "Ge", "Ge", "Ge", "Ge", "Ge", "Ge", "Ge", "Ge", "Ge", "Ge", "Ge", "Ge", "Ge", "Ge", "Ge", "Ge", "Ge", "Ge", "Ge", "Ta", "Ta", "Ta", "Ta", "Ta", "Ta", "Ta", "Ta", "Ta", "Ta", "C", "C", "C", "C", "C", "C", "C", "C", "C", "C", "Ta", "Ta", "Ta", "Ta", "Ta", "Ta", "Ta", "Ta", "Ta", "Ta", "C", "C", "C", "C", "C", "C", "C", "C", "C", "C", "Ta", "Ta", "Ta", "Ta", "Ta", "Ta", "Ta", "Ta", "Ta", "Ta", "C", "C", "C", "C", "C", "C", "C", "C", "C", "C", "Ta", "Ta", "Ta", "Ta", "Ta", "Ta", "Ta", "Ta", "Ta", "Ta", "C", "C", "C", "C", "C", "C", "C", "C", "C", "C"], "cartesian_positions_angstrom": [[-1.449, -0.14, -15.368], [-14.278, -0.155, -15.341], [-4.697, -0.148, -15.321], [-12.674, 2.683, -15.317], [-11.051, -0.189, -15.303], [-9.459, 2.638, -15.279], [-3.056, 2.708, -15.359], [0.155, 2.701, -15.34], [-6.28, 2.674, -15.301], [-7.866, -0.211, -15.262], [-12.671, 0.782, -14.066], [-3.068, 0.814, -14.104], [-4.686, 3.666, -14.061], [-11.065, 3.603, -14.03], [-6.273, 0.764, -14.013], [0.158, 0.804, -14.098], [-14.285, 3.644, -14.062], [-1.452, 3.66, -14.076], [-7.869, 3.568, -13.984], [-9.452, 0.728, -13.992], [-3.067, 4.612, -12.984], [-11.08, 1.712, -12.903], [0.157, 4.61, -12.965], [-12.667, 4.59, -12.915], [-14.292, 1.738, -12.957], [-4.643, 1.793, -12.951], [-7.85, 1.697, -12.834], [-6.287, 4.538, -12.83], [-1.463, 1.739, -12.972], [-9.473, 4.51, -12.841], [0.131, 2.769, -11.064], [-2.911, 2.821, -10.985], [-12.804, 2.69, -10.982], [-10.908, -0.091, -10.859], [-9.522, 2.22, -10.736], [-6.066, 2.615, -10.811], [-8.075, -0.201, -10.689], [-5.064, 0.146, -10.905], [-1.517, -0.19, -10.921], [-14.044, 0.016, -10.829], [0.198, -0.266, -9.024], [-12.277, -0.029, -8.78], [-3.309, 0.271, -9.278], [0.018, 2.239, -8.764], [-2.393, 2.387, -8.304], [-12.41, 3.073, -8.635], [-8.104, 4.497, -8.244], [-6.154, 2.922, -8.242], [-9.949, 2.774, -8.247], [-14.505, 3.485, -7.323], [-4.026, 4.132, -7.864], [-14.047, 1.419, -6.02], [-10.033, 1.419, -6.02], [-6.02, 1.419, -6.02], [-2.007, 1.419, -6.02], [-12.04, 0.0, -6.02], [-8.027, 0.0, -6.02], [-4.013, 0.0, -6.02], [0.0, 0.0, -6.02], [-12.04, 4.257, -4.013], [-8.027, 4.257, -4.013], [-4.013, 4.257, -4.013], [0.0, 4.257, -4.013], [-10.033, 2.838, -4.013], [-6.02, 2.838, -4.013], [-2.007, 2.838, -4.013], [-14.047, 2.838, -4.013], [-10.033, 1.419, -2.007], [-6.02, 1.419, -2.007], [-2.007, 1.419, -2.007], [-14.047, 1.419, -2.007], [-8.027, 0.0, -2.007], [-4.013, 0.0, -2.007], [0.0, 0.0, -2.007], [-12.04, 0.0, -2.007], [-8.027, 4.257, 0.0], [-4.013, 4.257, 0.0], [0.0, 4.257, 0.0], [-12.04, 4.257, 0.0], [-6.02, 2.838, 0.0], [-2.007, 2.838, 0.0], [-14.047, 2.838, 0.0], [-10.033, 2.838, 0.0], [-6.02, 1.419, 2.007], [-2.007, 1.419, 2.007], [-14.047, 1.419, 2.007], [-10.033, 1.419, 2.007], [-4.013, 0.0, 2.007], [0.0, 0.0, 2.007], [-12.04, 0.0, 2.007], [-8.027, 0.0, 2.007], [-4.013, 4.257, 4.013], [0.0, 4.257, 4.013], [-12.04, 4.257, 4.013], [-8.027, 4.257, 4.013], [-2.007, 2.838, 4.013], [-14.047, 2.838, 4.013], [-10.033, 2.838, 4.013], [-6.02, 2.838, 4.013], [-2.007, 1.419, 6.02], [-14.047, 1.419, 6.02], [-10.033, 1.419, 6.02], [-6.02, 1.419, 6.02], [0.0, 0.0, 6.02], [-12.04, 0.0, 6.02], [-8.027, 0.0, 6.02], [-4.013, 0.0, 6.02], [-14.011, 2.86, 7.944], [-15.934, 4.311, 7.958], [-10.104, 2.91, 7.949], [-12.086, 4.304, 7.972], [-1.825, 2.868, 7.979], [-3.831, 4.302, 8.187], [-8.023, 4.291, 8.188], [-6.098, 1.46, 8.604], [-4.534, 2.609, 10.157], [-7.798, 2.112, 10.295], [-15.747, 5.334, 10.18], [-5.966, 5.049, 10.194], [-9.083, 5.358, 10.201], [-14.279, 2.098, 10.216], [-1.142, 2.09, 10.207], [-10.623, 2.141, 10.217], [-12.347, 4.996, 10.269], [-3.014, 5.289, 10.264], [-12.433, 3.154, 12.195], [-2.868, 3.205, 12.21], [-14.04, 0.317, 12.186], [-10.818, 0.336, 12.225], [-6.077, 3.202, 12.287], [-1.291, 0.339, 12.237], [-15.704, 3.202, 12.218], [-9.204, 3.208, 12.279], [-4.47, 0.376, 12.316], [-7.609, 0.341, 12.344], [-15.677, 1.302, 13.331], [-14.053, 4.114, 13.325], [-10.862, 4.127, 13.364], [-12.451, 1.282, 13.343], [-4.444, 4.154, 13.399], [-1.249, 4.139, 13.362], [-9.244, 1.315, 13.413], [-2.847, 1.329, 13.393], [-7.644, 4.139, 13.458], [-6.044, 1.327, 13.464], [-12.465, 5.075, 14.612], [-15.666, 5.095, 14.606], [-14.066, 2.241, 14.601], [-10.862, 2.25, 14.638], [-1.228, 2.262, 14.621], [-4.431, 2.284, 14.671], [-2.829, 5.087, 14.66], [-9.268, 5.092, 14.68], [-7.652, 2.26, 14.708], [-6.032, 5.08, 14.716], [-6.039, 3.202, 15.958], [-4.426, 0.373, 15.94], [-9.272, 3.207, 15.937], [-7.656, 0.36, 15.95], [-12.474, 3.21, 15.896], [-10.876, 0.372, 15.914], [-15.667, 3.213, 15.886], [-14.071, 0.372, 15.884], [-2.818, 3.213, 15.924], [-1.215, 0.374, 15.897], [-9.258, 1.323, 17.209], [-7.652, 4.158, 17.223], [-12.47, 1.334, 17.177], [-10.866, 4.166, 17.196], [-15.674, 1.337, 17.171], [-14.073, 4.173, 17.174], [-2.826, 1.322, 17.196], [-1.219, 4.168, 17.187], [-6.041, 1.314, 17.219], [-4.431, 4.155, 17.218], [-7.65, 2.266, 18.444], [-6.04, 5.098, 18.446], [-10.867, 2.286, 18.426], [-9.261, 5.114, 18.436], [-14.075, 2.297, 18.41], [-12.472, 5.132, 18.415], [-1.223, 2.287, 18.417], [-15.674, 5.133, 18.41], [-4.431, 2.265, 18.442], [-2.826, 5.113, 18.43], [-10.863, 0.403, 19.652], [-9.252, 3.232, 19.664], [-14.073, 0.414, 19.636], [-12.469, 3.252, 19.644], [-1.224, 0.405, 19.645], [-15.681, 3.247, 19.643], [-4.435, 0.384, 19.67], [-2.828, 3.233, 19.666], [-7.646, 0.381, 19.67], [-6.039, 3.218, 19.677], [-9.244, 1.351, 20.939], [-7.638, 4.173, 20.954], [-12.464, 1.371, 20.915], [-10.856, 4.203, 20.93], [-15.69, 1.379, 20.914], [-14.076, 4.218, 20.915], [-2.843, 1.339, 20.944], [-1.241, 4.207, 20.93], [-6.033, 1.318, 20.962], [-4.438, 4.155, 20.963]]}, "structure_relaxed_in_r2scan": {"lattice_angstrom": [[0.0, 5.676, 0.0], [-16.053, 0.0, 0.0], [3.499, 2.352, 37.688]], "species": ["Ta", "Ta", "Ta", "Ta", "Ta", "Ta", "Ta", "Ta", "Ta", "Ta", "C", "C", "C", "C", "C", "C", "C", "C", "C", "C", "Ta", "Ta", "Ta", "Ta", "Ta", "Ta", "Ta", "Ta", "Ta", "Ta", "Ge", "Ge", "Ge", "Ge", "Ge", "Ge", "Ge", "Ge", "Ge", "Ge", "Ge", "Ge", "Ge", "Ge", "Ge", "Ge", "Ge", "Ge", "Ge", "Ge", "Ge", "Ge", "Ge", "Ge", "Ge", "Ge", "Ge", "Ge", "Ge", "Ge", "Ge", "Ge", "Ge", "Ge", "Ge", "Ge", "Ge", "Ge", "Ge", "Ge", "Ge", "Ge", "Ge", "Ge", "Ge", "Ge", "Ge", "Ge", "Ge", "Ge", "Ge", "Ge", "Ge", "Ge", "Ge", "Ge", "Ge", "Ge", "Ge", "Ge", "Ge", "Ge", "Ge", "Ge", "Ge", "Ge", "Ge", "Ge", "Ge", "Ge", "Ge", "Ge", "Ge", "Ge", "Ge", "Ge", "Ge", "Ge", "Ge", "Ge", "Ge", "Ge", "Ge", "Ge", "Ge", "Ge", "Ge", "Ge", "Ge", "Ge", "Ge", "Ge", "Ge", "Ge", "Ge", "Ta", "Ta", "Ta", "Ta", "Ta", "Ta", "Ta", "Ta", "Ta", "Ta", "C", "C", "C", "C", "C", "C", "C", "C", "C", "C", "Ta", "Ta", "Ta", "Ta", "Ta", "Ta", "Ta", "Ta", "Ta", "Ta", "C", "C", "C", "C", "C", "C", "C", "C", "C", "C", "Ta", "Ta", "Ta", "Ta", "Ta", "Ta", "Ta", "Ta", "Ta", "Ta", "C", "C", "C", "C", "C", "C", "C", "C", "C", "C", "Ta", "Ta", "Ta", "Ta", "Ta", "Ta", "Ta", "Ta", "Ta", "Ta", "C", "C", "C", "C", "C", "C", "C", "C", "C", "C"], "cartesian_positions_angstrom": [[-1.508, -0.083, -15.398], [-14.322, -0.101, -15.371], [-4.739, -0.093, -15.387], [-12.736, 2.747, -15.353], [-11.108, -0.112, -15.356], [-9.519, 2.706, -15.333], [-3.088, 2.764, -15.42], [0.101, 2.755, -15.385], [-6.321, 2.744, -15.368], [-7.913, -0.13, -15.342], [-12.722, 0.848, -14.1], [-3.125, 0.894, -14.162], [-4.725, 3.735, -14.144], [-11.121, 3.685, -14.096], [-6.321, 0.835, -14.088], [0.102, 0.873, -14.134], [-14.341, 3.703, -14.104], [-1.497, 3.71, -14.148], [-7.912, 3.641, -14.082], [-9.497, 0.796, -14.077], [-3.106, 4.684, -13.061], [-11.114, 1.786, -12.961], [0.091, 4.657, -13.0], [-12.706, 4.644, -12.948], [-14.344, 1.804, -12.979], [-4.696, 1.879, -13.031], [-7.896, 1.763, -12.914], [-6.336, 4.608, -12.891], [-1.531, 1.819, -13.01], [-9.497, 4.582, -12.93], [0.061, 2.867, -11.075], [-3.005, 2.971, -10.989], [-12.843, 2.743, -11.011], [-10.893, -0.043, -10.869], [-9.53, 2.287, -10.76], [-5.95, 2.762, -10.826], [-8.149, -0.17, -10.711], [-5.16, 0.245, -10.92], [-1.637, -0.096, -10.956], [-14.132, -0.05, -10.8], [0.039, -0.253, -8.943], [-12.311, -0.005, -8.784], [-3.367, 0.383, -9.287], [-0.018, 2.352, -8.77], [-2.394, 2.418, -8.192], [-12.392, 3.087, -8.678], [-8.136, 4.47, -8.236], [-6.141, 2.974, -8.235], [-9.996, 2.784, -8.252], [-14.422, 3.455, -7.297], [-4.015, 4.186, -7.906], [-14.047, 1.419, -6.02], [-10.033, 1.419, -6.02], [-6.02, 1.419, -6.02], [-2.007, 1.419, -6.02], [-12.04, 0.0, -6.02], [-8.027, 0.0, -6.02], [-4.013, 0.0, -6.02], [0.0, 0.0, -6.02], [-12.04, 4.257, -4.013], [-8.027, 4.257, -4.013], [-4.013, 4.257, -4.013], [0.0, 4.257, -4.013], [-10.033, 2.838, -4.013], [-6.02, 2.838, -4.013], [-2.007, 2.838, -4.013], [-14.047, 2.838, -4.013], [-10.033, 1.419, -2.007], [-6.02, 1.419, -2.007], [-2.007, 1.419, -2.007], [-14.047, 1.419, -2.007], [-8.027, 0.0, -2.007], [-4.013, 0.0, -2.007], [0.0, 0.0, -2.007], [-12.04, 0.0, -2.007], [-8.027, 4.257, 0.0], [-4.013, 4.257, 0.0], [0.0, 4.257, 0.0], [-12.04, 4.257, 0.0], [-6.02, 2.838, 0.0], [-2.007, 2.838, 0.0], [-14.047, 2.838, 0.0], [-10.033, 2.838, 0.0], [-6.02, 1.419, 2.007], [-2.007, 1.419, 2.007], [-14.047, 1.419, 2.007], [-10.033, 1.419, 2.007], [-4.013, 0.0, 2.007], [0.0, 0.0, 2.007], [-12.04, 0.0, 2.007], [-8.027, 0.0, 2.007], [-4.013, 4.257, 4.013], [0.0, 4.257, 4.013], [-12.04, 4.257, 4.013], [-8.027, 4.257, 4.013], [-2.007, 2.838, 4.013], [-14.047, 2.838, 4.013], [-10.033, 2.838, 4.013], [-6.02, 2.838, 4.013], [-2.007, 1.419, 6.02], [-14.047, 1.419, 6.02], [-10.033, 1.419, 6.02], [-6.02, 1.419, 6.02], [0.0, 0.0, 6.02], [-12.04, 0.0, 6.02], [-8.027, 0.0, 6.02], [-4.013, 0.0, 6.02], [-14.048, 2.836, 7.954], [-15.967, 4.298, 7.963], [-10.175, 2.885, 7.967], [-12.136, 4.303, 7.964], [-1.879, 2.886, 7.963], [-3.929, 4.295, 8.185], [-8.135, 4.306, 8.182], [-6.019, 1.556, 8.551], [-4.384, 2.287, 10.261], [-7.65, 2.316, 10.255], [-15.754, 5.068, 10.265], [-6.049, 5.045, 10.152], [-9.036, 5.354, 10.244], [-14.029, 2.112, 10.261], [-1.32, 2.109, 10.237], [-10.748, 2.117, 10.238], [-12.348, 5.115, 10.256], [-3.018, 5.37, 10.232], [-12.408, 3.204, 12.222], [-2.858, 3.246, 12.255], [-14.052, 0.319, 12.216], [-10.808, 0.36, 12.268], [-6.025, 3.243, 12.301], [-1.239, 0.357, 12.265], [-15.692, 3.2, 12.226], [-9.183, 3.246, 12.256], [-4.448, 0.396, 12.349], [-7.598, 0.396, 12.35], [-15.665, 1.32, 13.37], [-14.046, 4.113, 13.362], [-10.823, 4.154, 13.398], [-12.436, 1.326, 13.373], [-4.429, 4.189, 13.441], [-1.225, 4.152, 13.404], [-9.216, 1.353, 13.422], [-2.829, 1.35, 13.424], [-7.62, 4.186, 13.455], [-6.024, 1.366, 13.467], [-12.452, 5.098, 14.637], [-15.645, 5.098, 14.631], [-14.052, 2.256, 14.628], [-10.83, 2.278, 14.658], [-1.218, 2.274, 14.656], [-4.424, 2.313, 14.695], [-2.81, 5.117, 14.689], [-9.237, 5.118, 14.686], [-7.622, 2.309, 14.704], [-6.022, 5.113, 14.722], [-6.024, 3.225, 15.995], [-4.412, 0.386, 15.983], [-9.243, 3.218, 15.968], [-7.636, 0.384, 15.984], [-12.446, 3.213, 15.936], [-10.851, 0.38, 15.948], [-15.653, 3.212, 15.937], [-14.05, 0.376, 15.927], [-2.804, 3.221, 15.965], [-1.196, 0.379, 15.947], [-9.236, 1.318, 17.271], [-7.642, 4.154, 17.27], [-12.442, 1.309, 17.235], [-10.84, 4.161, 17.252], [-15.657, 1.301, 17.241], [-14.045, 4.155, 17.23], [-2.82, 1.327, 17.262], [-1.2, 4.156, 17.246], [-6.022, 1.323, 17.278], [-4.414, 4.152, 17.277], [-7.628, 2.263, 18.512], [-6.026, 5.1, 18.515], [-10.844, 2.269, 18.494], [-9.235, 5.103, 18.505], [-14.051, 2.275, 18.475], [-12.446, 5.112, 18.481], [-1.205, 2.268, 18.482], [-15.653, 5.108, 18.476], [-4.418, 2.266, 18.507], [-2.813, 5.101, 18.499], [-10.843, 0.381, 19.726], [-9.235, 3.228, 19.735], [-14.049, 0.384, 19.706], [-12.445, 3.229, 19.718], [-1.211, 0.381, 19.721], [-15.658, 3.234, 19.708], [-4.414, 0.387, 19.753], [-2.812, 3.214, 19.733], [-7.635, 0.376, 19.755], [-6.017, 3.214, 19.744], [-9.229, 1.315, 21.038], [-7.627, 4.144, 21.043], [-12.443, 1.328, 21.012], [-10.835, 4.153, 21.032], [-15.658, 1.336, 21.001], [-14.045, 4.168, 21.001], [-2.819, 1.313, 21.026], [-1.216, 4.165, 21.017], [-6.022, 1.297, 21.042], [-4.421, 4.134, 21.047]]}}, {"contact_face": "(100)", "contact_strains_percent": [3.9, -2.1], "area_angstrom2": 91.1, "formula": "C45Ge104Ta54", "electron_barrier_eV": 0.62, "hole_barrier_eV": 0.03, "interface_energy_J_per_m2": 1.54, "rough_electron_barriers_at_the_semiconductors_upper_and_lower_faces_from_the_field_in_its_middle_eV": [0.52, 0.72], "k_mesh": [4, 4, 1], "largest_force_eV_per_angstrom": 0.104, "relaxation_settled": true, "thickest_mixed_layer_angstrom": 0.0, "contact_atoms": 99, "contact_atoms_over_3.6_angstrom_from_the_semiconductors": 66, "structure_from_the_learned_potential": {"lattice_angstrom": [[8.027, 5.676, 0.0], [-8.027, 5.676, 0.0], [1.476, 2.347, 39.261]], "species": ["C", "C", "C", "C", "C", "C", "C", "C", "C", "Ta", "Ta", "Ta", "Ta", "Ta", "Ta", "Ta", "Ta", "Ta", "Ta", "Ta", "Ta", "Ta", "Ta", "Ta", "Ta", "C", "Ta", "C", "Ge", "Ge", "Ge", "Ge", "Ge", "Ge", "Ge", "Ge", "Ge", "Ge", "Ge", "Ge", "Ge", "Ge", "Ge", "Ge", "Ge", "Ge", "Ge", "Ge", "Ge", "Ge", "Ge", "Ge", "Ge", "Ge", "Ge", "Ge", "Ge", "Ge", "Ge", "Ge", "Ge", "Ge", "Ge", "Ge", "Ge", "Ge", "Ge", "Ge", "Ge", "Ge", "Ge", "Ge", "Ge", "Ge", "Ge", "Ge", "Ge", "Ge", "Ge", "Ge", "Ge", "Ge", "Ge", "Ge", "Ge", "Ge", "Ge", "Ge", "Ge", "Ge", "Ge", "Ge", "Ge", "Ge", "Ge", "Ge", "Ge", "Ge", "Ge", "Ge", "Ge", "Ge", "Ge", "Ge", "Ge", "Ge", "Ge", "Ge", "Ge", "Ge", "Ge", "Ge", "Ge", "Ge", "Ge", "Ge", "Ge", "Ge", "Ge", "Ge", "Ge", "Ge", "Ge", "Ge", "Ge", "Ge", "Ge", "Ge", "Ge", "Ge", "Ge", "Ge", "Ta", "C", "C", "C", "C", "C", "C", "C", "Ta", "Ta", "Ta", "Ta", "Ta", "Ta", "Ta", "Ta", "Ta", "Ta", "Ta", "Ta", "Ta", "Ta", "Ta", "Ta", "Ta", "Ta", "C", "C", "C", "C", "C", "C", "C", "C", "C", "C", "C", "C", "C", "C", "C", "C", "C", "C", "Ta", "Ta", "Ta", "Ta", "Ta", "Ta", "Ta", "Ta", "Ta", "C", "C", "C", "C", "C", "C", "C", "C", "C", "Ta", "Ta", "Ta", "Ta", "Ta", "Ta", "Ta", "Ta", "Ta"], "cartesian_positions_angstrom": [[-0.752, 0.862, -15.838], [-4.313, 7.121, -15.807], [-1.66, 5.262, -15.783], [0.123, 7.77, -15.754], [-6.103, 4.61, -15.762], [-3.424, 2.712, -15.787], [1.032, 3.349, -15.787], [5.501, 3.986, -15.795], [2.832, 5.858, -15.705], [-1.193, 3.086, -15.877], [5.033, 6.171, -15.883], [-0.292, 9.994, -15.886], [-2.159, 7.452, -15.873], [0.616, 5.586, -15.804], [2.363, 8.067, -15.802], [3.278, 3.574, -15.813], [1.546, 1.137, -15.843], [-3.909, 4.994, -15.83], [-0.795, 0.941, -13.75], [-0.07, 7.906, -13.69], [-1.581, 5.187, -13.698], [-6.208, 4.468, -13.674], [-3.347, 2.637, -13.706], [5.628, 4.148, -13.705], [0.904, 3.414, -13.701], [-1.232, 3.041, -13.664], [3.076, 5.685, -13.607], [5.135, 6.227, -13.629], [3.396, 3.174, -12.879], [-6.25, 6.866, -12.615], [-3.938, 5.097, -12.513], [-2.474, 7.423, -12.464], [0.667, 5.686, -12.391], [2.326, 7.918, -12.329], [-0.307, 10.181, -12.112], [-1.054, 3.326, -11.625], [3.975, 5.627, -10.357], [6.007, 7.103, -10.112], [-6.03, 6.918, -10.054], [-3.985, 5.562, -9.991], [-2.067, 7.089, -9.992], [-0.076, 11.264, -9.944], [0.094, 5.868, -9.955], [2.143, 7.224, -9.908], [3.997, 4.346, -8.15], [2.029, 2.822, -8.102], [0.026, 4.257, -8.063], [-1.982, 2.8, -8.052], [-2.073, 8.534, -8.018], [-3.968, 4.222, -7.974], [-0.042, 9.887, -7.962], [2.029, 8.588, -7.937], [2.007, 7.095, -6.02], [-2.007, 7.095, -6.02], [6.02, 7.095, -6.02], [-6.02, 7.095, -6.02], [-4.013, 5.676, -6.02], [0.0, 0.0, -6.02], [0.0, 5.676, -6.02], [4.013, 5.676, -6.02], [-4.013, 4.257, -4.013], [0.0, 9.932, -4.013], [0.0, 4.257, -4.013], [4.013, 4.257, -4.013], [-2.007, 8.514, -4.013], [2.007, 2.838, -4.013], [2.007, 8.514, -4.013], [-2.007, 2.838, -4.013], [-2.007, 7.095, -2.007], [-6.02, 7.095, -2.007], [2.007, 7.095, -2.007], [6.02, 7.095, -2.007], [-8.027, 5.676, -2.007], [4.013, 5.676, -2.007], [-4.013, 5.676, -2.007], [0.0, 5.676, -2.007], [0.0, 9.932, 0.0], [4.013, 4.257, 0.0], [-4.013, 4.257, 0.0], [0.0, 4.257, 0.0], [2.007, 2.838, 0.0], [-2.007, 2.838, 0.0], [-2.007, 8.514, 0.0], [2.007, 8.514, 0.0], [-6.02, 7.095, 2.007], [6.02, 7.095, 2.007], [-2.007, 7.095, 2.007], [2.007, 7.095, 2.007], [4.013, 5.676, 2.007], [0.0, 5.676, 2.007], [-8.027, 5.676, 2.007], [-4.013, 5.676, 2.007], [4.013, 4.257, 4.013], [0.0, 4.257, 4.013], [0.0, 9.932, 4.013], [-4.013, 4.257, 4.013], [-2.007, 2.838, 4.013], [2.007, 8.514, 4.013], [2.007, 2.838, 4.013], [-2.007, 8.514, 4.013], [6.02, 7.095, 6.02], [2.007, 7.095, 6.02], [-6.02, 7.095, 6.02], [-2.007, 7.095, 6.02], [0.0, 5.676, 6.02], [-4.013, 5.676, 6.02], [4.013, 5.676, 6.02], [0.0, 0.0, 6.02], [-0.016, 9.888, 7.993], [-2.004, 2.878, 7.998], [2.023, 8.509, 8.016], [-4.02, 4.297, 8.042], [0.008, 4.282, 8.057], [4.012, 4.244, 8.055], [-2.021, 8.483, 8.054], [1.998, 2.832, 8.067], [5.967, 7.064, 9.939], [-7.99, 5.678, 9.948], [2.006, 7.047, 9.973], [-4.016, 5.735, 10.035], [-0.002, 5.68, 10.082], [-2.003, 7.13, 10.11], [3.966, 5.621, 10.107], [2.015, 1.449, 10.116], [-2.031, 3.034, 11.85], [0.111, 9.683, 11.857], [-4.103, 4.324, 11.978], [2.131, 8.356, 11.975], [0.04, 4.363, 12.174], [-2.066, 8.48, 12.229], [1.336, 2.331, 12.33], [4.401, 4.645, 12.346], [6.833, 6.22, 12.546], [-4.544, 6.975, 14.52], [2.418, 5.704, 14.529], [-1.987, 5.108, 14.573], [6.956, 6.32, 14.554], [-0.124, 7.565, 14.58], [1.653, 10.121, 14.62], [4.262, 8.222, 14.627], [2.936, 3.498, 14.575], [-1.692, 2.899, 14.611], [-0.433, 9.752, 14.629], [-6.724, 6.56, 14.625], [-4.187, 4.81, 14.668], [2.075, 7.873, 14.674], [4.589, 6.107, 14.654], [-2.353, 7.182, 14.675], [0.23, 5.507, 14.67], [6.969, 6.335, 16.692], [-4.614, 7.012, 16.8], [2.486, 5.656, 16.809], [0.711, 3.164, 16.828], [5.189, 3.826, 16.841], [-1.949, 5.041, 16.848], [-0.171, 7.624, 16.857], [1.638, 10.112, 16.883], [4.278, 8.235, 16.889], [2.949, 3.495, 16.708], [-1.516, 2.855, 16.755], [1.176, 0.968, 16.759], [-0.604, 9.811, 16.774], [-2.386, 7.277, 16.788], [4.726, 6.023, 16.788], [0.26, 5.386, 16.78], [-4.181, 4.767, 16.836], [2.061, 7.9, 16.837], [2.501, 5.701, 19.038], [4.287, 8.22, 19.092], [-1.961, 5.076, 19.051], [5.177, 3.812, 18.984], [6.964, 6.332, 19.006], [0.724, 3.175, 18.988], [-0.166, 7.591, 19.058], [1.612, 10.116, 19.08], [-4.626, 6.962, 19.04], [-0.615, 9.806, 18.999], [1.17, 0.971, 18.986], [2.95, 3.495, 18.954], [2.062, 7.908, 19.04], [-4.187, 4.753, 19.044], [-2.396, 7.282, 19.003], [4.736, 6.017, 19.007], [-1.506, 2.86, 18.978], [0.276, 5.386, 18.98], [4.737, 6.015, 21.259], [-1.505, 2.859, 21.196], [0.279, 5.384, 21.202], [-0.612, 9.805, 21.244], [1.165, 0.966, 21.212], [2.947, 3.49, 21.237], [2.059, 7.902, 21.286], [-4.182, 4.751, 21.29], [-2.403, 7.27, 21.267], [1.621, 10.109, 21.319], [-4.624, 6.964, 21.294], [5.176, 3.818, 21.177], [4.297, 8.213, 21.33], [-1.955, 5.064, 21.273], [-0.176, 7.59, 21.283], [6.957, 6.338, 21.269], [0.727, 3.174, 21.231], [2.518, 5.701, 21.282]]}, "structure_relaxed_in_r2scan": {"lattice_angstrom": [[8.027, 5.676, 0.0], [-8.027, 5.676, 0.0], [1.444, 2.301, 39.262]], "species": ["C", "C", "C", "C", "C", "C", "C", "C", "C", "Ta", "Ta", "Ta", "Ta", "Ta", "Ta", "Ta", "Ta", "Ta", "Ta", "Ta", "Ta", "Ta", "Ta", "Ta", "Ta", "C", "Ta", "C", "Ge", "Ge", "Ge", "Ge", "Ge", "Ge", "Ge", "Ge", "Ge", "Ge", "Ge", "Ge", "Ge", "Ge", "Ge", "Ge", "Ge", "Ge", "Ge", "Ge", "Ge", "Ge", "Ge", "Ge", "Ge", "Ge", "Ge", "Ge", "Ge", "Ge", "Ge", "Ge", "Ge", "Ge", "Ge", "Ge", "Ge", "Ge", "Ge", "Ge", "Ge", "Ge", "Ge", "Ge", "Ge", "Ge", "Ge", "Ge", "Ge", "Ge", "Ge", "Ge", "Ge", "Ge", "Ge", "Ge", "Ge", "Ge", "Ge", "Ge", "Ge", "Ge", "Ge", "Ge", "Ge", "Ge", "Ge", "Ge", "Ge", "Ge", "Ge", "Ge", "Ge", "Ge", "Ge", "Ge", "Ge", "Ge", "Ge", "Ge", "Ge", "Ge", "Ge", "Ge", "Ge", "Ge", "Ge", "Ge", "Ge", "Ge", "Ge", "Ge", "Ge", "Ge", "Ge", "Ge", "Ge", "Ge", "Ge", "Ge", "Ge", "Ge", "Ge", "Ge", "Ta", "C", "C", "C", "C", "C", "C", "C", "Ta", "Ta", "Ta", "Ta", "Ta", "Ta", "Ta", "Ta", "Ta", "Ta", "Ta", "Ta", "Ta", "Ta", "Ta", "Ta", "Ta", "Ta", "C", "C", "C", "C", "C", "C", "C", "C", "C", "C", "C", "C", "C", "C", "C", "C", "C", "C", "Ta", "Ta", "Ta", "Ta", "Ta", "Ta", "Ta", "Ta", "Ta", "C", "C", "C", "C", "C", "C", "C", "C", "C", "Ta", "Ta", "Ta", "Ta", "Ta", "Ta", "Ta", "Ta", "Ta"], "cartesian_positions_angstrom": [[-0.748, 0.88, -15.839], [-4.305, 7.141, -15.792], [-1.657, 5.276, -15.802], [0.117, 7.796, -15.79], [-6.098, 4.619, -15.797], [-3.419, 2.744, -15.805], [1.02, 3.365, -15.779], [5.497, 4.02, -15.815], [2.833, 5.877, -15.744], [-1.187, 3.104, -15.866], [4.994, 6.188, -15.881], [-0.286, 10.006, -15.865], [-2.17, 7.48, -15.886], [0.636, 5.614, -15.816], [2.378, 8.1, -15.836], [3.26, 3.598, -15.854], [1.567, 1.151, -15.854], [-3.914, 5.022, -15.87], [-0.798, 0.919, -13.76], [-0.038, 7.878, -13.727], [-1.562, 5.202, -13.709], [-6.153, 4.506, -13.72], [-3.393, 2.67, -13.714], [5.642, 4.184, -13.726], [0.892, 3.434, -13.677], [-1.259, 3.024, -13.659], [3.024, 5.775, -13.603], [5.105, 6.252, -13.643], [3.418, 3.228, -12.94], [-6.278, 6.878, -12.524], [-3.914, 5.151, -12.415], [-2.388, 7.468, -12.352], [0.636, 5.674, -12.322], [2.347, 7.992, -12.254], [-0.274, 10.159, -12.159], [-1.221, 3.279, -11.606], [3.933, 5.612, -10.351], [5.979, 7.031, -10.061], [-6.064, 6.887, -10.004], [-3.994, 5.591, -9.934], [-2.063, 7.084, -9.927], [-0.081, 11.203, -9.925], [0.107, 5.919, -9.914], [2.147, 7.26, -9.88], [3.997, 4.34, -8.144], [2.018, 2.831, -8.101], [0.023, 4.263, -8.07], [-1.98, 2.806, -8.046], [-2.076, 8.548, -7.982], [-3.968, 4.209, -7.954], [-0.044, 9.868, -7.928], [2.03, 8.597, -7.911], [2.007, 7.095, -6.02], [-2.007, 7.095, -6.02], [6.02, 7.095, -6.02], [-6.02, 7.095, -6.02], [-4.013, 5.676, -6.02], [0.0, 0.0, -6.02], [0.0, 5.676, -6.02], [4.013, 5.676, -6.02], [-4.013, 4.257, -4.013], [0.0, 9.932, -4.013], [0.0, 4.257, -4.013], [4.013, 4.257, -4.013], [-2.007, 8.514, -4.013], [2.007, 2.838, -4.013], [2.007, 8.514, -4.013], [-2.007, 2.838, -4.013], [-2.007, 7.095, -2.007], [-6.02, 7.095, -2.007], [2.007, 7.095, -2.007], [6.02, 7.095, -2.007], [-8.027, 5.676, -2.007], [4.013, 5.676, -2.007], [-4.013, 5.676, -2.007], [0.0, 5.676, -2.007], [0.0, 9.932, 0.0], [4.013, 4.257, 0.0], [-4.013, 4.257, 0.0], [0.0, 4.257, 0.0], [2.007, 2.838, 0.0], [-2.007, 2.838, 0.0], [-2.007, 8.514, 0.0], [2.007, 8.514, 0.0], [-6.02, 7.095, 2.007], [6.02, 7.095, 2.007], [-2.007, 7.095, 2.007], [2.007, 7.095, 2.007], [4.013, 5.676, 2.007], [0.0, 5.676, 2.007], [-8.027, 5.676, 2.007], [-4.013, 5.676, 2.007], [4.013, 4.257, 4.013], [0.0, 4.257, 4.013], [0.0, 9.932, 4.013], [-4.013, 4.257, 4.013], [-2.007, 2.838, 4.013], [2.007, 8.514, 4.013], [2.007, 2.838, 4.013], [-2.007, 8.514, 4.013], [6.02, 7.095, 6.02], [2.007, 7.095, 6.02], [-6.02, 7.095, 6.02], [-2.007, 7.095, 6.02], [0.0, 5.676, 6.02], [-4.013, 5.676, 6.02], [4.013, 5.676, 6.02], [0.0, 0.0, 6.02], [0.006, 9.885, 7.98], [-1.996, 2.898, 7.968], [2.045, 8.519, 8.01], [-4.008, 4.304, 8.04], [0.02, 4.276, 8.031], [4.03, 4.245, 8.047], [-2.001, 8.501, 8.036], [2.013, 2.84, 8.065], [6.006, 7.078, 9.906], [-7.967, 5.695, 9.927], [2.031, 7.056, 9.959], [-3.988, 5.741, 10.042], [0.028, 5.684, 10.036], [-1.965, 7.14, 10.077], [3.999, 5.617, 10.108], [2.038, 1.467, 10.123], [-1.997, 2.977, 11.842], [0.16, 9.739, 11.826], [-4.072, 4.294, 11.962], [2.142, 8.36, 11.975], [0.008, 4.385, 12.119], [-2.005, 8.513, 12.214], [1.419, 2.421, 12.341], [4.268, 4.526, 12.35], [6.639, 6.08, 12.53], [-4.576, 6.937, 14.511], [2.382, 5.673, 14.524], [-2.015, 5.055, 14.571], [6.897, 6.28, 14.506], [-0.157, 7.529, 14.569], [1.618, 10.088, 14.615], [4.224, 8.191, 14.624], [2.918, 3.468, 14.634], [-1.738, 2.879, 14.61], [-0.472, 9.698, 14.601], [-6.746, 6.535, 14.569], [-4.227, 4.76, 14.668], [2.042, 7.855, 14.679], [4.523, 6.068, 14.644], [-2.4, 7.136, 14.646], [0.216, 5.479, 14.635], [6.956, 6.309, 16.67], [-4.644, 6.968, 16.782], [2.428, 5.641, 16.8], [0.649, 3.142, 16.787], [5.192, 3.794, 16.816], [-1.951, 5.048, 16.833], [-0.22, 7.566, 16.828], [1.554, 10.082, 16.844], [4.28, 8.209, 16.858], [2.921, 3.468, 16.755], [-1.55, 2.83, 16.746], [1.15, 0.945, 16.731], [-0.643, 9.787, 16.753], [-2.428, 7.25, 16.777], [4.69, 5.994, 16.776], [0.238, 5.361, 16.781], [-4.22, 4.734, 16.829], [2.036, 7.878, 16.832], [2.474, 5.678, 19.037], [4.26, 8.194, 19.062], [-1.986, 5.05, 19.039], [5.153, 3.786, 18.976], [6.941, 6.307, 18.993], [0.696, 3.153, 18.978], [-0.196, 7.573, 19.037], [1.583, 10.097, 19.048], [-4.657, 6.943, 19.018], [-0.634, 9.781, 18.976], [1.159, 0.955, 18.96], [2.923, 3.472, 18.958], [2.053, 7.885, 19.005], [-4.229, 4.742, 19.016], [-2.452, 7.262, 18.994], [4.698, 5.982, 18.98], [-1.546, 2.83, 18.961], [0.262, 5.364, 18.977], [4.709, 5.986, 21.236], [-1.534, 2.839, 21.188], [0.254, 5.364, 21.212], [-0.65, 9.786, 21.23], [1.142, 0.95, 21.213], [2.928, 3.468, 21.24], [2.038, 7.882, 21.27], [-4.208, 4.731, 21.256], [-2.436, 7.258, 21.248], [1.572, 10.084, 21.293], [-4.666, 6.937, 21.282], [5.158, 3.804, 21.166], [4.257, 8.19, 21.295], [-1.958, 5.024, 21.262], [-0.197, 7.572, 21.28], [6.95, 6.328, 21.268], [0.698, 3.153, 21.264], [2.474, 5.681, 21.298]]}}, {"contact_face": "(111)", "contact_strains_percent": [3.9, -4.6], "area_angstrom2": 68.3, "formula": "C40Ge72Ta48", "electron_barrier_eV": 0.36, "hole_barrier_eV": 0.29, "interface_energy_J_per_m2": 1.58, "rough_electron_barriers_at_the_semiconductors_upper_and_lower_faces_from_the_field_in_its_middle_eV": [0.22, 0.51], "depth_of_the_deepest_atom_whose_bonding_differs_from_the_bulks_angstrom": 4.8, "k_mesh": [6, 2, 1], "largest_force_eV_per_angstrom": 0.056, "relaxation_settled": true, "thickest_mixed_layer_angstrom": 0.0, "contact_atoms": 88, "contact_atoms_over_3.6_angstrom_from_the_semiconductors": 67, "structure_from_the_learned_potential": {"lattice_angstrom": [[0.0, 5.676, 0.0], [-12.04, 0.0, 0.0], [-4.537, 0.02, 38.022]], "species": ["Ta", "Ta", "Ta", "Ta", "Ta", "Ta", "Ta", "Ta", "C", "C", "C", "C", "C", "C", "C", "C", "Ta", "Ta", "Ta", "Ta", "Ta", "Ta", "Ta", "Ta", "Ge", "Ge", "Ge", "Ge", "Ge", "Ge", "Ge", "Ge", "Ge", "Ge", "Ge", "Ge", "Ge", "Ge", "Ge", "Ge", "Ge", "Ge", "Ge", "Ge", "Ge", "Ge", "Ge", "Ge", "Ge", "Ge", "Ge", "Ge", "Ge", "Ge", "Ge", "Ge", "Ge", "Ge", "Ge", "Ge", "Ge", "Ge", "Ge", "Ge", "Ge", "Ge", "Ge", "Ge", "Ge", "Ge", "Ge", "Ge", "Ge", "Ge", "Ge", "Ge", "Ge", "Ge", "Ge", "Ge", "Ge", "Ge", "Ge", "Ge", "Ge", "Ge", "Ge", "Ge", "Ge", "Ge", "Ge", "Ge", "Ge", "Ge", "Ge", "Ge", "Ta", "Ta", "Ta", "Ta", "Ta", "Ta", "Ta", "Ta", "C", "C", "C", "C", "C", "C", "C", "C", "Ta", "Ta", "Ta", "Ta", "Ta", "Ta", "Ta", "Ta", "C", "C", "C", "C", "C", "C", "C", "C", "Ta", "Ta", "Ta", "Ta", "Ta", "Ta", "Ta", "Ta", "C", "C", "C", "C", "C", "C", "C", "C", "Ta", "Ta", "Ta", "Ta", "Ta", "Ta", "Ta", "Ta", "C", "C", "C", "C", "C", "C", "C", "C"], "cartesian_positions_angstrom": [[-2.467, 5.117, -15.211], [-3.992, 2.313, -15.21], [-5.513, 5.118, -15.19], [-0.946, 2.274, -15.186], [-11.487, 5.069, -15.123], [-7.021, 2.259, -15.14], [-9.999, 2.253, -15.107], [-8.51, 5.071, -15.104], [-3.992, 0.45, -13.953], [-2.484, 3.269, -13.925], [-0.958, 0.361, -13.878], [-5.492, 3.26, -13.892], [-11.495, 3.218, -13.802], [-7.006, 0.376, -13.825], [-10.003, 0.356, -13.795], [-8.52, 3.211, -13.777], [-3.988, 4.327, -12.754], [-5.471, 1.406, -12.711], [-2.466, 1.392, -12.782], [-1.008, 4.164, -12.655], [-11.529, 1.343, -12.617], [-8.515, 1.341, -12.569], [-10.015, 4.202, -12.523], [-6.976, 4.173, -12.629], [-3.798, 2.606, -10.88], [-6.91, 1.981, -10.519], [-5.559, 5.328, -10.647], [-2.386, 5.4, -10.663], [-1.054, 2.09, -10.459], [-11.737, 5.184, -10.488], [-8.308, 5.161, -10.493], [-10.101, 2.36, -10.55], [-3.997, -0.088, -8.704], [-0.049, 4.314, -8.118], [-4.0, 2.433, -8.572], [-8.187, 4.379, -8.105], [-6.378, 2.7, -8.157], [-10.114, 2.826, -8.084], [-2.319, 3.567, -7.265], [-2.007, 1.419, -6.02], [-10.033, 1.419, -6.02], [-6.02, 1.419, -6.02], [0.0, 0.0, -6.02], [-8.027, 0.0, -6.02], [-4.013, 0.0, -6.02], [0.0, 4.257, -4.013], [-8.027, 4.257, -4.013], [-4.013, 4.257, -4.013], [-10.033, 2.838, -4.013], [-6.02, 2.838, -4.013], [-2.007, 2.838, -4.013], [-10.033, 1.419, -2.007], [-6.02, 1.419, -2.007], [-2.007, 1.419, -2.007], [-8.027, 0.0, -2.007], [-4.013, 0.0, -2.007], [0.0, 0.0, -2.007], [-8.027, 4.257, 0.0], [-4.013, 4.257, 0.0], [0.0, 4.257, 0.0], [-6.02, 2.838, 0.0], [-2.007, 2.838, 0.0], [-10.033, 2.838, 0.0], [-6.02, 1.419, 2.007], [-2.007, 1.419, 2.007], [-10.033, 1.419, 2.007], [-4.013, 0.0, 2.007], [0.0, 0.0, 2.007], [-8.027, 0.0, 2.007], [-4.013, 4.257, 4.013], [0.0, 4.257, 4.013], [-8.027, 4.257, 4.013], [-2.007, 2.838, 4.013], [-10.033, 2.838, 4.013], [-6.02, 2.838, 4.013], [-2.007, 1.419, 6.02], [-10.033, 1.419, 6.02], [-6.02, 1.419, 6.02], [0.0, 0.0, 6.02], [-8.027, 0.0, 6.02], [-4.013, 0.0, 6.02], [-4.011, 4.261, 8.052], [-0.343, 4.436, 8.115], [-7.685, 4.434, 8.114], [-2.102, 2.732, 8.071], [-5.921, 2.734, 8.072], [-10.035, 3.913, 8.498], [-10.029, 1.462, 8.68], [-2.311, 1.971, 10.441], [-5.709, 1.969, 10.439], [-0.88, 5.109, 10.478], [-7.139, 5.11, 10.475], [-4.009, 4.737, 10.487], [-11.611, 1.806, 10.596], [-8.451, 1.806, 10.594], [-10.031, 4.648, 10.775], [-4.009, 2.928, 12.467], [-5.513, 5.785, 12.504], [-2.503, 5.783, 12.51], [-7.044, 2.95, 12.58], [-0.975, 2.944, 12.588], [-10.03, 2.824, 12.668], [-11.524, 5.726, 12.666], [-8.535, 5.732, 12.663], [-5.497, 3.917, 13.718], [-2.521, 3.913, 13.723], [-4.009, 1.089, 13.716], [-7.002, 1.082, 13.772], [-1.015, 1.075, 13.779], [-8.524, 3.871, 13.828], [-11.534, 3.866, 13.833], [-10.03, 1.015, 13.866], [-4.007, 4.885, 15.025], [-2.52, 2.047, 15.048], [-5.495, 2.052, 15.043], [-6.99, 4.874, 15.073], [-1.024, 4.866, 15.08], [-11.551, 2.009, 15.123], [-8.504, 2.015, 15.118], [-10.027, 4.823, 15.128], [-4.008, 3.04, 16.359], [-2.514, 0.19, 16.361], [-7.001, 3.027, 16.372], [-5.502, 0.2, 16.355], [-10.028, 2.988, 16.406], [-8.509, 0.165, 16.39], [-1.015, 3.012, 16.381], [-11.547, 0.153, 16.397], [-7.006, 1.173, 17.686], [-5.505, 4.017, 17.678], [-10.029, 1.149, 17.706], [-8.516, 4.004, 17.699], [-1.008, 1.151, 17.7], [-11.54, 3.987, 17.708], [-4.005, 1.169, 17.678], [-2.507, 4.001, 17.689], [-5.504, 2.169, 18.963], [-4.003, 4.999, 18.969], [-8.521, 2.161, 18.966], [-7.011, 5.01, 18.964], [-11.541, 2.137, 18.979], [-10.032, 4.987, 18.977], [-2.504, 2.148, 18.975], [-1.005, 4.978, 18.981], [-8.522, 0.325, 20.236], [-7.01, 3.161, 20.229], [-11.543, 0.298, 20.26], [-10.036, 3.145, 20.243], [-2.501, 0.302, 20.269], [-1.001, 3.132, 20.264], [-5.5, 0.32, 20.242], [-3.998, 3.148, 20.248], [-7.006, 1.323, 21.543], [-5.495, 4.139, 21.555], [-10.046, 1.309, 21.557], [-8.528, 4.162, 21.533], [-1.005, 1.27, 21.596], [-11.549, 4.119, 21.577], [-3.991, 1.281, 21.58], [-2.496, 4.108, 21.586]]}, "structure_relaxed_in_r2scan": {"lattice_angstrom": [[0.0, 5.676, 0.0], [-12.04, 0.0, 0.0], [-4.532, -0.196, 38.075]], "species": ["Ta", "Ta", "Ta", "Ta", "Ta", "Ta", "Ta", "Ta", "C", "C", "C", "C", "C", "C", "C", "C", "Ta", "Ta", "Ta", "Ta", "Ta", "Ta", "Ta", "Ta", "Ge", "Ge", "Ge", "Ge", "Ge", "Ge", "Ge", "Ge", "Ge", "Ge", "Ge", "Ge", "Ge", "Ge", "Ge", "Ge", "Ge", "Ge", "Ge", "Ge", "Ge", "Ge", "Ge", "Ge", "Ge", "Ge", "Ge", "Ge", "Ge", "Ge", "Ge", "Ge", "Ge", "Ge", "Ge", "Ge", "Ge", "Ge", "Ge", "Ge", "Ge", "Ge", "Ge", "Ge", "Ge", "Ge", "Ge", "Ge", "Ge", "Ge", "Ge", "Ge", "Ge", "Ge", "Ge", "Ge", "Ge", "Ge", "Ge", "Ge", "Ge", "Ge", "Ge", "Ge", "Ge", "Ge", "Ge", "Ge", "Ge", "Ge", "Ge", "Ge", "Ta", "Ta", "Ta", "Ta", "Ta", "Ta", "Ta", "Ta", "C", "C", "C", "C", "C", "C", "C", "C", "Ta", "Ta", "Ta", "Ta", "Ta", "Ta", "Ta", "Ta", "C", "C", "C", "C", "C", "C", "C", "C", "Ta", "Ta", "Ta", "Ta", "Ta", "Ta", "Ta", "Ta", "C", "C", "C", "C", "C", "C", "C", "C", "Ta", "Ta", "Ta", "Ta", "Ta", "Ta", "Ta", "Ta", "C", "C", "C", "C", "C", "C", "C", "C"], "cartesian_positions_angstrom": [[-2.48, 5.158, -15.201], [-3.997, 2.351, -15.203], [-5.513, 5.154, -15.183], [-0.973, 2.296, -15.188], [-11.507, 5.128, -15.148], [-7.013, 2.289, -15.154], [-10.012, 2.301, -15.127], [-8.523, 5.129, -15.136], [-3.996, 0.479, -13.942], [-2.485, 3.315, -13.929], [-0.968, 0.406, -13.899], [-5.497, 3.305, -13.916], [-11.516, 3.261, -13.857], [-7.019, 0.405, -13.866], [-10.007, 0.39, -13.835], [-8.522, 3.259, -13.837], [-3.997, 4.319, -12.752], [-5.488, 1.448, -12.754], [-2.474, 1.443, -12.793], [-0.996, 4.218, -12.69], [-11.52, 1.375, -12.68], [-8.516, 1.369, -12.645], [-10.024, 4.198, -12.576], [-6.994, 4.22, -12.687], [-3.842, 2.608, -10.852], [-6.907, 1.999, -10.52], [-5.595, 5.328, -10.654], [-2.426, 5.426, -10.626], [-1.018, 2.148, -10.454], [-11.779, 5.207, -10.462], [-8.388, 5.162, -10.515], [-10.086, 2.324, -10.561], [-4.08, -0.135, -8.642], [-0.049, 4.284, -8.091], [-4.008, 2.475, -8.531], [-8.192, 4.378, -8.105], [-6.375, 2.725, -8.15], [-10.108, 2.829, -8.084], [-2.271, 3.554, -7.21], [-2.007, 1.419, -6.02], [-10.033, 1.419, -6.02], [-6.02, 1.419, -6.02], [0.0, 0.0, -6.02], [-8.027, 0.0, -6.02], [-4.013, 0.0, -6.02], [0.0, 4.257, -4.013], [-8.027, 4.257, -4.013], [-4.013, 4.257, -4.013], [-10.033, 2.838, -4.013], [-6.02, 2.838, -4.013], [-2.007, 2.838, -4.013], [-10.033, 1.419, -2.007], [-6.02, 1.419, -2.007], [-2.007, 1.419, -2.007], [-8.027, 0.0, -2.007], [-4.013, 0.0, -2.007], [0.0, 0.0, -2.007], [-8.027, 4.257, 0.0], [-4.013, 4.257, 0.0], [0.0, 4.257, 0.0], [-6.02, 2.838, 0.0], [-2.007, 2.838, 0.0], [-10.033, 2.838, 0.0], [-6.02, 1.419, 2.007], [-2.007, 1.419, 2.007], [-10.033, 1.419, 2.007], [-4.013, 0.0, 2.007], [0.0, 0.0, 2.007], [-8.027, 0.0, 2.007], [-4.013, 4.257, 4.013], [0.0, 4.257, 4.013], [-8.027, 4.257, 4.013], [-2.007, 2.838, 4.013], [-10.033, 2.838, 4.013], [-6.02, 2.838, 4.013], [-2.007, 1.419, 6.02], [-10.033, 1.419, 6.02], [-6.02, 1.419, 6.02], [0.0, 0.0, 6.02], [-8.027, 0.0, 6.02], [-4.013, 0.0, 6.02], [-4.014, 4.263, 8.049], [-0.342, 4.443, 8.108], [-7.688, 4.442, 8.107], [-2.104, 2.739, 8.071], [-5.925, 2.739, 8.072], [-10.035, 3.972, 8.486], [-10.036, 1.475, 8.608], [-2.325, 2.009, 10.465], [-5.694, 2.008, 10.465], [-0.879, 5.111, 10.469], [-7.146, 5.103, 10.467], [-4.005, 4.749, 10.502], [-11.627, 1.811, 10.574], [-8.439, 1.811, 10.573], [-10.028, 4.595, 10.772], [-4.01, 2.948, 12.515], [-5.516, 5.789, 12.546], [-2.505, 5.783, 12.553], [-7.025, 2.926, 12.638], [-0.998, 2.921, 12.644], [-10.035, 2.813, 12.673], [-11.532, 5.7, 12.69], [-8.532, 5.697, 12.689], [-5.507, 3.89, 13.771], [-2.516, 3.886, 13.776], [-4.012, 1.074, 13.755], [-7.006, 1.07, 13.8], [-1.016, 1.062, 13.806], [-8.528, 3.84, 13.844], [-11.537, 3.839, 13.846], [-10.031, 0.985, 13.869], [-4.01, 4.854, 15.019], [-2.52, 1.997, 15.082], [-5.504, 2.001, 15.082], [-7.007, 4.866, 15.074], [-1.011, 4.862, 15.082], [-11.547, 1.988, 15.118], [-8.518, 1.989, 15.108], [-10.031, 4.802, 15.122], [-4.011, 2.977, 16.389], [-2.515, 0.134, 16.394], [-7.01, 2.962, 16.401], [-5.507, 0.137, 16.388], [-10.033, 2.944, 16.42], [-8.52, 0.11, 16.417], [-1.013, 2.955, 16.407], [-11.544, 0.106, 16.42], [-7.017, 1.089, 17.748], [-5.508, 3.948, 17.715], [-10.034, 1.088, 17.747], [-8.52, 3.936, 17.742], [-1.006, 1.088, 17.759], [-11.546, 3.925, 17.756], [-4.014, 1.094, 17.733], [-2.511, 3.95, 17.719], [-5.509, 2.074, 18.988], [-4.008, 4.898, 18.997], [-8.526, 2.061, 18.995], [-7.017, 4.898, 18.996], [-11.54, 2.054, 18.999], [-10.033, 4.894, 18.999], [-2.508, 2.056, 18.998], [-1.008, 4.887, 19.008], [-8.527, 0.199, 20.253], [-7.013, 3.024, 20.242], [-11.544, 0.19, 20.256], [-10.033, 3.014, 20.257], [-2.505, 0.181, 20.275], [-1.003, 3.014, 20.269], [-5.512, 0.187, 20.248], [-4.004, 3.013, 20.264], [-7.014, 1.172, 21.576], [-5.506, 4.0, 21.585], [-10.04, 1.169, 21.585], [-8.528, 4.01, 21.572], [-1.008, 1.142, 21.612], [-11.547, 3.988, 21.593], [-4.002, 1.143, 21.597], [-2.502, 3.976, 21.605]]}}, {"contact_face": "(110)", "contact_strains_percent": [3.9, 3.9], "area_angstrom2": 45.6, "formula": "C24Ge57Ta29", "electron_barrier_eV": 0.64, "hole_barrier_eV": 0.01, "interface_energy_J_per_m2": 1.3, "k_mesh": [6, 4, 1], "largest_force_eV_per_angstrom": 0.095, "relaxation_settled": true, "thickest_mixed_layer_angstrom": 0.9, "contact_atoms": 53, "contact_atoms_over_3.6_angstrom_from_the_semiconductors": 36, "structure_from_the_learned_potential": {"lattice_angstrom": [[0.0, 5.676, 0.0], [-8.027, 0.0, 0.0], [-2.746, -2.274, 42.709]], "species": ["Ta", "Ta", "C", "C", "Ta", "C", "Ta", "C", "Ta", "Ta", "C", "C", "C", "Ta", "Ta", "Ta", "Ge", "Ge", "Ta", "Ge", "Ge", "Ge", "Ge", "Ge", "Ge", "Ge", "Ge", "Ge", "Ge", "Ge", "Ge", "Ge", "Ge", "Ge", "Ge", "Ge", "Ge", "Ge", "Ge", "Ge", "Ge", "Ge", "Ge", "Ge", "Ge", "Ge", "Ge", "Ge", "Ge", "Ge", "Ge", "Ge", "Ge", "Ge", "Ge", "Ge", "Ge", "Ge", "Ge", "Ge", "Ge", "Ge", "Ge", "Ge", "Ge", "Ge", "Ge", "Ge", "Ge", "Ge", "Ge", "Ge", "Ge", "Ta", "Ge", "C", "Ta", "Ta", "C", "Ta", "Ta", "C", "C", "C", "Ta", "Ta", "C", "C", "Ta", "Ta", "C", "Ta", "Ta", "Ta", "Ta", "C", "C", "C", "Ta", "Ta", "Ta", "C", "C", "C", "Ta", "Ta", "Ta", "C", "C", "C"], "cartesian_positions_angstrom": [[-1.906, 5.146, -19.354], [-4.671, 3.324, -19.344], [-5.991, 5.163, -19.342], [-3.258, 1.409, -19.346], [-7.281, 1.37, -19.313], [-0.577, 3.286, -19.322], [-4.575, 0.485, -17.908], [-3.295, 4.216, -17.825], [-7.303, 4.209, -17.845], [-1.918, 2.372, -17.804], [-0.601, 0.446, -17.763], [-5.958, 2.334, -17.752], [-3.322, 1.356, -16.417], [-2.076, 5.286, -16.408], [-4.496, 3.159, -16.364], [-7.305, 1.392, -16.333], [-0.51, 3.443, -15.468], [-5.972, 5.095, -15.427], [-2.396, 1.857, -14.633], [-5.252, 1.747, -14.207], [-3.715, 5.141, -14.117], [-0.481, 0.093, -14.104], [-2.032, 2.678, -12.114], [-0.084, 4.232, -12.11], [-6.028, 2.835, -12.1], [-3.972, 4.158, -11.898], [-6.043, 1.424, -10.075], [0.007, 5.64, -10.067], [-1.969, 1.413, -10.03], [-4.004, 0.048, -10.026], [-6.022, 2.83, -8.042], [-4.018, 4.269, -8.04], [-2.003, 2.841, -8.03], [0.006, 4.257, -8.034], [-6.02, 1.419, -6.02], [-2.007, 1.419, -6.02], [-4.013, 0.0, -6.02], [0.0, 0.0, -6.02], [-4.013, 4.257, -4.013], [0.0, 4.257, -4.013], [-2.007, 2.838, -4.013], [-6.02, 2.838, -4.013], [-2.007, 1.419, -2.007], [-6.02, 1.419, -2.007], [0.0, 0.0, -2.007], [-4.013, 0.0, -2.007], [0.0, 4.257, 0.0], [-4.013, 4.257, 0.0], [-6.02, 2.838, 0.0], [-2.007, 2.838, 0.0], [-6.02, 1.419, 2.007], [-2.007, 1.419, 2.007], [-4.013, 0.0, 2.007], [0.0, 0.0, 2.007], [-4.013, 4.257, 4.013], [0.0, 4.257, 4.013], [-2.007, 2.838, 4.013], [-6.02, 2.838, 4.013], [-2.007, 1.419, 6.02], [-6.02, 1.419, 6.02], [0.0, 0.0, 6.02], [-4.013, 0.0, 6.02], [-0.008, 4.21, 7.997], [-2.049, 2.847, 8.035], [-5.993, 2.832, 8.04], [-4.021, 4.303, 8.057], [-0.048, 0.094, 9.861], [-6.016, 1.417, 10.057], [-1.992, 1.572, 10.125], [-3.932, 5.673, 10.138], [-3.494, 4.016, 11.974], [-0.284, 4.778, 12.073], [-6.774, 2.586, 12.118], [-1.927, 2.064, 12.775], [-5.937, 4.859, 13.279], [-3.262, 1.042, 14.053], [-4.56, 2.791, 14.2], [-2.006, 4.842, 14.213], [-0.734, 2.912, 14.23], [-7.464, 1.095, 14.22], [-4.599, 0.139, 15.64], [-6.027, 1.955, 15.613], [-3.372, 3.859, 15.635], [-0.675, 0.054, 15.674], [-7.445, 3.785, 15.703], [-2.007, 1.93, 15.781], [-6.008, 4.803, 17.168], [-3.39, 1.001, 17.221], [-4.754, 2.956, 17.183], [-7.303, 0.946, 17.197], [-0.661, 2.908, 17.241], [-2.04, 4.799, 17.216], [-7.354, 3.88, 18.757], [-4.696, 0.036, 18.746], [-2.008, 1.956, 18.761], [-0.674, 0.065, 18.746], [-6.027, 1.956, 18.746], [-3.365, 3.839, 18.746], [-7.358, 0.999, 20.281], [-4.689, 2.9, 20.278], [-2.021, 4.805, 20.286], [-0.677, 2.902, 20.281], [-6.022, 4.796, 20.308], [-3.358, 1.008, 20.283], [-7.379, 3.822, 21.803], [-4.685, 0.085, 21.838], [-2.017, 1.95, 21.824], [-0.684, 0.055, 21.823], [-6.031, 1.956, 21.826], [-3.346, 3.852, 21.826]]}, "structure_relaxed_in_r2scan": {"lattice_angstrom": [[0.0, 5.676, 0.0], [-8.027, 0.0, 0.0], [-2.727, -2.316, 42.791]], "species": ["Ta", "Ta", "C", "C", "Ta", "C", "Ta", "C", "Ta", "Ta", "C", "C", "C", "Ta", "Ta", "Ta", "Ge", "Ge", "Ta", "Ge", "Ge", "Ge", "Ge", "Ge", "Ge", "Ge", "Ge", "Ge", "Ge", "Ge", "Ge", "Ge", "Ge", "Ge", "Ge", "Ge", "Ge", "Ge", "Ge", "Ge", "Ge", "Ge", "Ge", "Ge", "Ge", "Ge", "Ge", "Ge", "Ge", "Ge", "Ge", "Ge", "Ge", "Ge", "Ge", "Ge", "Ge", "Ge", "Ge", "Ge", "Ge", "Ge", "Ge", "Ge", "Ge", "Ge", "Ge", "Ge", "Ge", "Ge", "Ge", "Ge", "Ge", "Ta", "Ge", "C", "Ta", "Ta", "C", "Ta", "Ta", "C", "C", "C", "Ta", "Ta", "C", "C", "Ta", "Ta", "C", "Ta", "Ta", "Ta", "Ta", "C", "C", "C", "Ta", "Ta", "Ta", "C", "C", "C", "Ta", "Ta", "Ta", "C", "C", "C"], "cartesian_positions_angstrom": [[-1.949, 5.219, -19.354], [-4.693, 3.35, -19.366], [-6.018, 5.199, -19.362], [-3.301, 1.454, -19.364], [-7.297, 1.394, -19.309], [-0.602, 3.331, -19.356], [-4.599, 0.526, -17.88], [-3.334, 4.262, -17.819], [-7.339, 4.23, -17.861], [-1.981, 2.406, -17.83], [-0.612, 0.48, -17.796], [-5.989, 2.37, -17.763], [-3.356, 1.414, -16.394], [-2.072, 5.332, -16.412], [-4.56, 3.226, -16.377], [-7.364, 1.444, -16.332], [-0.547, 3.494, -15.493], [-5.999, 5.191, -15.444], [-2.327, 1.791, -14.637], [-5.198, 1.804, -14.187], [-3.741, 5.18, -14.114], [-0.478, 0.032, -14.066], [-2.056, 2.665, -12.124], [-0.067, 4.171, -12.086], [-5.994, 2.818, -12.063], [-3.959, 4.186, -11.888], [-6.044, 1.406, -10.049], [0.006, 5.624, -10.067], [-1.966, 1.414, -10.032], [-4.004, 0.047, -10.002], [-6.025, 2.831, -8.036], [-4.012, 4.253, -8.029], [-1.994, 2.833, -8.029], [0.008, 4.254, -8.027], [-6.02, 1.419, -6.02], [-2.007, 1.419, -6.02], [-4.013, 0.0, -6.02], [0.0, 0.0, -6.02], [-4.013, 4.257, -4.013], [0.0, 4.257, -4.013], [-2.007, 2.838, -4.013], [-6.02, 2.838, -4.013], [-2.007, 1.419, -2.007], [-6.02, 1.419, -2.007], [0.0, 0.0, -2.007], [-4.013, 0.0, -2.007], [0.0, 4.257, 0.0], [-4.013, 4.257, 0.0], [-6.02, 2.838, 0.0], [-2.007, 2.838, 0.0], [-6.02, 1.419, 2.007], [-2.007, 1.419, 2.007], [-4.013, 0.0, 2.007], [0.0, 0.0, 2.007], [-4.013, 4.257, 4.013], [0.0, 4.257, 4.013], [-2.007, 2.838, 4.013], [-6.02, 2.838, 4.013], [-2.007, 1.419, 6.02], [-6.02, 1.419, 6.02], [0.0, 0.0, 6.02], [-4.013, 0.0, 6.02], [-0.001, 4.2, 7.988], [-2.042, 2.83, 8.051], [-5.977, 2.845, 8.018], [-4.007, 4.311, 8.057], [-0.041, 0.076, 9.852], [-6.04, 1.446, 10.03], [-1.97, 1.563, 10.159], [-3.95, 5.713, 10.112], [-3.532, 4.035, 11.947], [-0.257, 4.812, 12.095], [-6.876, 2.541, 12.107], [-1.962, 2.164, 12.793], [-5.95, 4.793, 13.326], [-3.263, 1.042, 14.056], [-4.544, 2.8, 14.218], [-2.038, 4.886, 14.236], [-0.736, 2.905, 14.27], [-7.423, 1.053, 14.234], [-4.592, 0.174, 15.632], [-6.027, 1.967, 15.643], [-3.375, 3.863, 15.672], [-0.672, 0.064, 15.693], [-7.448, 3.789, 15.687], [-1.987, 1.901, 15.795], [-6.02, 4.798, 17.216], [-3.387, 1.0, 17.244], [-4.768, 2.968, 17.208], [-7.317, 0.95, 17.222], [-0.661, 2.91, 17.256], [-2.029, 4.771, 17.215], [-7.402, 3.837, 18.82], [-4.66, 0.083, 18.785], [-2.014, 1.949, 18.772], [-0.677, 0.058, 18.772], [-6.031, 1.953, 18.772], [-3.372, 3.844, 18.779], [-7.356, 1.006, 20.328], [-4.711, 2.905, 20.314], [-2.012, 4.802, 20.362], [-0.692, 2.898, 20.331], [-6.028, 4.793, 20.346], [-3.361, 1.005, 20.334], [-7.376, 3.821, 21.879], [-4.713, 0.088, 21.923], [-2.023, 1.944, 21.856], [-0.681, 0.058, 21.887], [-6.029, 1.956, 21.894], [-3.357, 3.85, 21.885]]}}], "notes_on_the_results": {"notes": ["at electron barriers under 0.28 eV the Fermi level is inside r²SCAN's own conduction band, whose electrons may hold the barrier up", "at hole barriers under 0.02 eV the Fermi level is inside r²SCAN's own valence band, whose holes may hold the barrier up", "the search could add or remove atoms at the chemical potentials given, as if from a reservoir, and the interface energy includes what that gained; had the two crystals been their only source, with pure elements left over, the same cells would give 2.14 J/m², or less if those elements reacted in turn"]}, "run_times": ["structure search with the learned potential PET-MAD, 6 runs (110 to 219 atoms): 466 to 720 s each on 16 vCPUs (AMD EPYC, Intel Xeon).", "r²SCAN relaxation in our DFT code, 4 runs (110 to 205 atoms): 169 to 577 s each on 16 vCPUs (AMD EPYC, Intel Xeon).", "r²SCAN single point in our DFT code (205 atoms): 514 s on 60 vCPUs (AMD EPYC).", "r²SCAN single point in our DFT code (203 atoms): 314 s on 60 vCPUs (AMD EPYC).", "r²SCAN single point in our DFT code, 2 runs (110 to 160 atoms): 193 to 211 s each on 16 vCPUs (AMD EPYC)."]}